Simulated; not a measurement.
{"material": "amorphous Ho₀.₉Zr₀.₁O₁.₁₃N₀.₂₈ on GaN", "family": "amorphous insulators on GaN and silicon carbide", "design": {"channel": "GaN", "host": "Ho", "guest": "Zr", "share": 0.1, "nitrogen": 0.2}, "what": "one periodic stack of amorphous Ho₀.₉Zr₀.₁O₁.₁₃N₀.₂₈ and GaN(0001), with two interfaces", "formula": "Ga120Ho40Zr4H18N134O56", "method": "Quenched from the melt with the learned potential PET-MAD, and partly relaxed in r²SCAN (our DFT code) with the channel's inner planes held. The barriers use this stack's line-up, HSE06 edges for the channel, and dielectric-dependent PBE0 edges for the vibrating glass. The channel is two mirrored halves, whose backs are capped with hydrogen and face each other across a gap.", "check_against_measurements": {"summary": "Barriers for holes were compared with 18 photoemission values from three groups, mostly of simple oxides on GaN. A change of insulator within one group's values was 0.63 eV off, against 1.03 eV for predicting no change, but among the metal oxides alone it was hardly better than predicting no change. Barriers for electrons failed the same check (1.6 eV off, no better than no change), and oxynitrides, the interface's own dipole and the other properties are unchecked.", "properties": {"barrier for holes": {"bar": "missed, with an error in a change of 0.63 eV, where 0.5 was allowed and predicting no change gives 1.03", "least_change_taken_as_resolved": "0.65 eV"}}, "failed": {"barrier for electrons": "an error in a change of 1.63 eV, against a bar of 0.50 and 1.60 for predicting no change"}}, "known_limit": "Against 12 measured cases on GaN and SiC, ten of this method's conduction edges were within about 0.8 eV, as often high as low. MgO's was about 3 eV too low, and that of an oxide of Al and Ti 1.5 eV too high. So a change in the barrier for electrons between insulators was no better than predicting none. Where our DFT code holds a lanthanide's 4f shell in the core, it uses pslibrary's PAW files with an added f projector. That projector was set by agreement with VASP, so a repeat in VASP isn't wholly independent.", "caveats": ["The learned potential treated Ho as Y. DFT has Ho with its 4f shell in the core, so the edges leave out any 4f levels.", "By our own rule, a cell is partly crystallised if its cations' strongest Bragg peak is over half a perfect crystal's. Glassy ones have 0.15 to 0.4 of it, and some lie between.", "The hybrid's gaps of these glasses can miss those of real films by about 2 eV either way. Silica's is 9.9 eV against a measured 8.9 (Afanas'ev and Stesmans, 2000), and MgO's barriers on GaN are 2.3 eV for holes and 0.1 for electrons, against a measured 1.2 and 2.8 (Supardan and colleagues, 2019)."], "quench_ps": 13.8, "partly_crystallised": false, "strongest_bragg_peak_of_the_cations": 0.422, "barriers_ev": {"electrons": 1.926, "holes": -1.05}, "r2scan_gap_at_one_k_point_ev": 0.592, "largest_force_left_ev_angstrom": 0.068, "structure_from_learned_potential": {"lattice_angstrom": [[9.567, 5.524, 0.0], [-9.567, 5.524, 0.0], [0.0, 0.0, 48.301]], "sites_fractional": [["Ga", 0.0035, 0.502, 0.5811], ["Ga", 0.1731, 0.8385, 0.5809], ["Ga", 0.9951, 0.9989, 0.582], ["Ga", 0.1673, 0.3314, 0.5833], ["Ga", 0.3356, 0.6703, 0.5814], ["Ga", 0.3288, 0.1661, 0.5814], ["Ga", 0.4972, 0.5005, 0.5726], ["Ga", 0.6673, 0.8345, 0.5816], ["Ga", 0.5026, 0.0046, 0.5719], ["Ga", 0.6667, 0.339, 0.5804], ["Ga", 0.8366, 0.6673, 0.5809], ["Ga", 0.8359, 0.1709, 0.5822], ["N", 0.1693, 0.6691, 0.5677], ["N", 0.3355, 0.0046, 0.5663], ["N", 0.1635, 0.1642, 0.5675], ["N", 0.332, 0.5034, 0.567], ["N", 0.5018, 0.8357, 0.5673], ["N", 0.4971, 0.3326, 0.5671], ["N", 0.6679, 0.6676, 0.5675], ["N", 0.8297, 0.0013, 0.5678], ["N", 0.6694, 0.1728, 0.5673], ["N", 0.8359, 0.5012, 0.5674], ["N", 0.0028, 0.8352, 0.5682], ["N", 0.002, 0.3348, 0.5682], ["Ga", 0.1664, 0.6667, 0.5273], ["Ga", 0.331, 0.0002, 0.5258], ["Ga", 0.1655, 0.1664, 0.5276], ["Ga", 0.3302, 0.4996, 0.5263], ["Ga", 0.5002, 0.8312, 0.5262], ["Ga", 0.4992, 0.3309, 0.5261], ["Ga", 0.669, 0.6686, 0.5263], ["Ga", 0.8337, 0.0009, 0.5275], ["Ga", 0.6701, 0.1697, 0.5261], ["Ga", 0.8347, 0.5008, 0.5271], ["Ga", 0.0007, 0.8344, 0.5276], ["Ga", 0.0007, 0.3336, 0.5278], ["N", 0.0, 0.5, 0.5139], ["N", 0.1667, 0.8333, 0.5139], ["N", 0.0, 0.0, 0.5139], ["N", 0.1667, 0.3333, 0.5139], ["N", 0.3333, 0.6667, 0.5139], ["N", 0.3333, 0.1667, 0.5139], ["N", 0.5, 0.5, 0.5139], ["N", 0.6667, 0.8333, 0.5139], ["N", 0.5, 0.0, 0.5139], ["N", 0.6667, 0.3333, 0.5139], ["N", 0.8333, 0.6667, 0.5139], ["N", 0.8333, 0.1667, 0.5139], ["Ga", 0.0, 0.5, 0.4734], ["Ga", 0.1667, 0.8333, 0.4734], ["Ga", 0.0, 0.0, 0.4734], ["Ga", 0.1667, 0.3333, 0.4734], ["Ga", 0.3333, 0.6667, 0.4734], ["Ga", 0.3333, 0.1667, 0.4734], ["Ga", 0.5, 0.5, 0.4734], ["Ga", 0.6667, 0.8333, 0.4734], ["Ga", 0.5, 0.0, 0.4734], ["Ga", 0.6667, 0.3333, 0.4734], ["Ga", 0.8333, 0.6667, 0.4734], ["Ga", 0.8333, 0.1667, 0.4734], ["N", 0.1667, 0.6667, 0.4601], ["N", 0.3333, 1.0, 0.4601], ["N", 0.1667, 0.1667, 0.4601], ["N", 0.3333, 0.5, 0.4601], ["N", 0.5, 0.8333, 0.4601], ["N", 0.5, 0.3333, 0.4601], ["N", 0.6667, 0.6667, 0.4601], ["N", 0.8333, 1.0, 0.4601], ["N", 0.6667, 0.1667, 0.4601], ["N", 0.8333, 0.5, 0.4601], ["N", 0.0, 0.8333, 0.4601], ["N", 1.0, 0.3333, 0.4601], ["Ga", 0.1667, 0.6667, 0.4196], ["Ga", 0.3333, 1.0, 0.4196], ["Ga", 0.1667, 0.1667, 0.4196], ["Ga", 0.3333, 0.5, 0.4196], ["Ga", 0.5, 0.8333, 0.4196], ["Ga", 0.5, 0.3333, 0.4196], ["Ga", 0.6667, 0.6667, 0.4196], ["Ga", 0.8333, 1.0, 0.4196], ["Ga", 0.6667, 0.1667, 0.4196], ["Ga", 0.8333, 0.5, 0.4196], ["Ga", 0.0, 0.8333, 0.4196], ["Ga", 1.0, 0.3333, 0.4196], ["N", 0.0, 0.5, 0.4063], ["N", 0.1667, 0.8333, 0.4063], ["N", 0.0, 0.0, 0.4063], ["N", 0.1667, 0.3333, 0.4063], ["N", 0.3333, 0.6667, 0.4063], ["N", 0.3333, 0.1667, 0.4063], ["N", 0.5, 0.5, 0.4063], ["N", 0.6667, 0.8333, 0.4063], ["N", 0.5, 0.0, 0.4063], ["N", 0.6667, 0.3333, 0.4063], ["N", 0.8333, 0.6667, 0.4063], ["N", 0.8333, 0.1667, 0.4063], ["Ga", 0.0, 0.5, 0.3658], ["Ga", 0.1667, 0.8333, 0.3658], ["Ga", 0.0, 0.0, 0.3658], ["Ga", 0.1667, 0.3333, 0.3658], ["Ga", 0.3333, 0.6667, 0.3658], ["Ga", 0.3333, 0.1667, 0.3658], ["Ga", 0.5, 0.5, 0.3658], ["Ga", 0.6667, 0.8333, 0.3658], ["Ga", 0.5, 0.0, 0.3658], ["Ga", 0.6667, 0.3333, 0.3658], ["Ga", 0.8333, 0.6667, 0.3658], ["Ga", 0.8333, 0.1667, 0.3658], ["N", 0.1667, 0.6667, 0.3526], ["N", 0.3333, 1.0, 0.3526], ["N", 0.1667, 0.1667, 0.3526], ["N", 0.3333, 0.5, 0.3526], ["N", 0.5, 0.8333, 0.3526], ["N", 0.5, 0.3333, 0.3526], ["N", 0.6667, 0.6667, 0.3526], ["N", 0.8333, 1.0, 0.3526], ["N", 0.6667, 0.1667, 0.3526], ["N", 0.8333, 0.5, 0.3526], ["N", 0.0, 0.8333, 0.3526], ["N", 1.0, 0.3333, 0.3526], ["H", 0.3333, 1.0, 0.3314], ["H", 0.1667, 0.1667, 0.3314], ["H", 0.3333, 0.5, 0.3314], ["H", 0.5, 0.8333, 0.3314], ["H", 0.6667, 0.6667, 0.3314], ["H", 0.6667, 0.1667, 0.3314], ["H", 0.8333, 0.5, 0.3314], ["H", 0.0, 0.8333, 0.3314], ["H", 1.0, 0.3333, 0.3314], ["Ga", 0.0011, 0.505, 0.0015], ["Ga", 0.1648, 0.8339, 0.9992], ["Ga", 0.9981, 0.0004, 0.007], ["Ga", 0.1644, 0.3332, 0.0031], ["Ga", 0.3324, 0.6688, 0.0077], ["Ga", 0.3312, 0.1672, 0.9966], ["Ga", 0.4978, 0.4997, 1.0], ["Ga", 0.6636, 0.8301, 0.9993], ["Ga", 0.5011, 0.0071, 0.9975], ["Ga", 0.6645, 0.3396, 0.9977], ["Ga", 0.8323, 0.6673, 0.9995], ["Ga", 0.8296, 0.1716, 0.9973], ["N", 0.167, 0.6712, 0.0147], ["N", 0.3328, 0.002, 0.0116], ["N", 0.1671, 0.166, 0.0139], ["N", 0.3321, 0.5015, 0.0146], ["N", 0.5002, 0.8387, 0.0126], ["N", 0.4942, 0.3314, 0.0126], ["N", 0.6653, 0.6663, 0.0134], ["N", 0.83, 0.0028, 0.0117], ["N", 0.6655, 0.1705, 0.012], ["N", 0.8332, 0.5024, 0.0132], ["N", 0.999, 0.8337, 0.0138], ["N", 0.9957, 0.3335, 0.0134], ["Ga", 0.1651, 0.6672, 0.0552], ["Ga", 0.3339, 0.001, 0.0526], ["Ga", 0.1692, 0.1674, 0.0547], ["Ga", 0.3342, 0.4992, 0.0552], ["Ga", 0.502, 0.8366, 0.0542], ["Ga", 0.4995, 0.3324, 0.053], ["Ga", 0.6667, 0.6662, 0.0536], ["Ga", 0.8314, 0.0011, 0.0539], ["Ga", 0.6665, 0.1679, 0.0527], ["Ga", 0.8322, 0.4995, 0.0536], ["Ga", 0.9998, 0.8314, 0.0546], ["Ga", 0.9983, 0.3328, 0.0539], ["N", 0.0, 0.5, 0.067], ["N", 0.1667, 0.8333, 0.067], ["N", 0.0, 0.0, 0.067], ["N", 0.1667, 0.3333, 0.067], ["N", 0.3333, 0.6667, 0.067], ["N", 0.3333, 0.1667, 0.067], ["N", 0.5, 0.5, 0.067], ["N", 0.6667, 0.8333, 0.067], ["N", 0.5, 0.0, 0.067], ["N", 0.6667, 0.3333, 0.067], ["N", 0.8333, 0.6667, 0.067], ["N", 0.8333, 0.1667, 0.067], ["Ga", 0.0, 0.5, 0.1075], ["Ga", 0.1667, 0.8333, 0.1075], ["Ga", 0.0, 0.0, 0.1075], ["Ga", 0.1667, 0.3333, 0.1075], ["Ga", 0.3333, 0.6667, 0.1075], ["Ga", 0.3333, 0.1667, 0.1075], ["Ga", 0.5, 0.5, 0.1075], ["Ga", 0.6667, 0.8333, 0.1075], ["Ga", 0.5, 0.0, 0.1075], ["Ga", 0.6667, 0.3333, 0.1075], ["Ga", 0.8333, 0.6667, 0.1075], ["Ga", 0.8333, 0.1667, 0.1075], ["N", 0.1667, 0.6667, 0.1208], ["N", 0.3333, 1.0, 0.1208], ["N", 0.1667, 0.1667, 0.1208], ["N", 0.3333, 0.5, 0.1208], ["N", 0.5, 0.8333, 0.1208], ["N", 0.5, 0.3333, 0.1208], ["N", 0.6667, 0.6667, 0.1208], ["N", 0.8333, 1.0, 0.1208], ["N", 0.6667, 0.1667, 0.1208], ["N", 0.8333, 0.5, 0.1208], ["N", 0.0, 0.8333, 0.1208], ["N", 1.0, 0.3333, 0.1208], ["Ga", 0.1667, 0.6667, 0.1613], ["Ga", 0.3333, 1.0, 0.1613], ["Ga", 0.1667, 0.1667, 0.1613], ["Ga", 0.3333, 0.5, 0.1613], ["Ga", 0.5, 0.8333, 0.1613], ["Ga", 0.5, 0.3333, 0.1613], ["Ga", 0.6667, 0.6667, 0.1613], ["Ga", 0.8333, 1.0, 0.1613], ["Ga", 0.6667, 0.1667, 0.1613], ["Ga", 0.8333, 0.5, 0.1613], ["Ga", 0.0, 0.8333, 0.1613], ["Ga", 1.0, 0.3333, 0.1613], ["N", 0.0, 0.5, 0.1746], ["N", 0.1667, 0.8333, 0.1746], ["N", 0.0, 0.0, 0.1746], ["N", 0.1667, 0.3333, 0.1746], ["N", 0.3333, 0.6667, 0.1746], ["N", 0.3333, 0.1667, 0.1746], ["N", 0.5, 0.5, 0.1746], ["N", 0.6667, 0.8333, 0.1746], ["N", 0.5, 0.0, 0.1746], ["N", 0.6667, 0.3333, 0.1746], ["N", 0.8333, 0.6667, 0.1746], ["N", 0.8333, 0.1667, 0.1746], ["Ga", 0.0, 0.5, 0.2151], ["Ga", 0.1667, 0.8333, 0.2151], ["Ga", 0.0, 0.0, 0.2151], ["Ga", 0.1667, 0.3333, 0.2151], ["Ga", 0.3333, 0.6667, 0.2151], ["Ga", 0.3333, 0.1667, 0.2151], ["Ga", 0.5, 0.5, 0.2151], ["Ga", 0.6667, 0.8333, 0.2151], ["Ga", 0.5, 0.0, 0.2151], ["Ga", 0.6667, 0.3333, 0.2151], ["Ga", 0.8333, 0.6667, 0.2151], ["Ga", 0.8333, 0.1667, 0.2151], ["N", 0.1667, 0.6667, 0.2283], ["N", 0.3333, 1.0, 0.2283], ["N", 0.1667, 0.1667, 0.2283], ["N", 0.3333, 0.5, 0.2283], ["N", 0.5, 0.8333, 0.2283], ["N", 0.5, 0.3333, 0.2283], ["N", 0.6667, 0.6667, 0.2283], ["N", 0.8333, 1.0, 0.2283], ["N", 0.6667, 0.1667, 0.2283], ["N", 0.8333, 0.5, 0.2283], ["N", 0.0, 0.8333, 0.2283], ["N", 1.0, 0.3333, 0.2283], ["H", 0.3333, 1.0, 0.2495], ["H", 0.1667, 0.1667, 0.2495], ["H", 0.3333, 0.5, 0.2495], ["H", 0.5, 0.8333, 0.2495], ["H", 0.6667, 0.6667, 0.2495], ["H", 0.6667, 0.1667, 0.2495], ["H", 0.8333, 0.5, 0.2495], ["H", 0.0, 0.8333, 0.2495], ["H", 1.0, 0.3333, 0.2495], ["N", 0.5753, 0.4315, 0.7835], ["O", 0.6794, 0.8075, 0.9039], ["Ho", 0.0673, 0.0545, 0.7645], ["O", 0.8423, 0.6818, 0.962], ["O", 0.5918, 0.992, 0.6656], ["Ho", 0.4783, 0.1624, 0.859], ["O", 0.3096, 0.1569, 0.9581], ["Ho", 0.2686, 0.9764, 0.8067], ["O", 0.6339, 0.2778, 0.6733], ["N", 0.8576, 0.2851, 0.7149], ["O", 0.8275, 0.6623, 0.9029], ["O", 0.05, 0.8888, 0.7943], ["O", 0.3367, 0.5339, 0.8035], ["O", 0.355, 0.6879, 0.6193], ["Ho", 0.1441, 0.1539, 0.6427], ["O", 0.8322, 0.678, 0.8403], ["O", 0.2105, 0.8547, 0.6182], ["O", 0.8158, 0.1788, 0.6198], ["N", 0.1957, 0.2453, 0.7292], ["O", 0.305, 0.2053, 0.6775], ["Ho", 0.7276, 0.4527, 0.706], ["O", 0.5094, 0.0192, 0.9587], ["Ho", 0.6642, 0.6545, 0.9373], ["O", 0.0511, 0.3677, 0.778], ["N", 0.2311, 0.2173, 0.7961], ["Zr", 0.5191, 0.229, 0.7717], ["Ho", 0.8209, 0.8244, 0.8072], ["N", 0.2042, 0.7134, 0.6692], ["Ho", 0.0785, 0.1322, 0.8314], ["Ho", 0.4403, 0.7527, 0.8193], ["N", 0.3902, 0.7832, 0.9082], ["Ho", 0.6802, 0.9259, 0.8685], ["O", 0.6945, 0.2091, 0.7743], ["O", 0.1846, 0.6944, 0.734], ["O", 0.8345, 0.6637, 0.6188], ["Ho", 0.4816, 0.2964, 0.648], ["O", 0.9003, 0.4066, 0.8456], ["Ho", 0.38, 0.8604, 0.6447], ["O", 0.3002, 0.8005, 0.7907], ["O", 0.9095, 0.0438, 0.795], ["Zr", 0.0776, 0.576, 0.7002], ["Ho", 0.6459, 0.5903, 0.8734], ["Ho", 0.9874, 0.8352, 0.8717], ["O", 0.0741, 0.9137, 0.7272], ["O", 0.8338, 0.1924, 0.9585], ["Ho", 0.6802, 0.2388, 0.9301], ["Ho", 0.1935, 0.5116, 0.643], ["O", 0.7453, 0.1082, 0.8964], ["Ho", 0.3002, 0.8454, 0.8742], ["Ho", 0.2835, 0.1027, 0.7178], ["O", 0.9726, 0.1338, 0.6721], ["N", 0.5715, 0.3902, 0.8507], ["Ho", 0.6802, 0.669, 0.6454], ["Ho", 0.312, 0.9786, 0.9357], ["Ho", 0.2441, 0.3886, 0.7679], ["Ho", 0.9817, 0.654, 0.9336], ["O", 0.6484, 0.8148, 0.962], ["Ho", 0.3884, 0.767, 0.7522], ["Ho", 0.1019, 0.4803, 0.8214], ["Ho", 0.5914, 0.9113, 0.9298], ["Ho", 0.7855, 0.0002, 0.6462], ["Ho", 0.773, 0.4711, 0.8234], ["O", 0.532, 0.2387, 0.7261], ["Ho", 0.0246, 0.7051, 0.6427], ["N", 0.1572, 0.4373, 0.6894], ["O", 0.4729, 0.1654, 0.8118], ["Zr", 0.0247, 0.3649, 0.9439], ["O", 0.9702, 0.9962, 0.6195], ["O", 0.9479, 0.5517, 0.7918], ["O", 0.327, 0.1554, 0.6189], ["N", 0.6087, 0.8063, 0.7852], ["Zr", 0.0092, 0.2306, 0.7078], ["O", 0.9087, 0.5578, 0.7329], ["Ho", 0.7323, 0.022, 0.7672], ["N", 0.9014, 0.5423, 0.6743], ["O", 0.0419, 0.5304, 0.9641], ["O", 0.0108, 0.5144, 0.6201], ["O", 0.4797, 0.5027, 0.9626], ["O", 0.8871, 0.0348, 0.7338], ["O", 0.2471, 0.6563, 0.851], ["O", 0.5007, 0.9515, 0.8484], ["O", 0.4949, 0.4899, 0.6622], ["O", 0.6628, 0.6058, 0.7155], ["O", 0.6632, 0.361, 0.9607], ["O", 0.4766, 0.5049, 0.9057], ["Ho", 0.8547, 0.8318, 0.7155], ["O", 0.882, 0.9478, 0.8516], ["Ho", 0.9503, 0.3083, 0.8795], ["Ho", 0.4182, 0.3875, 0.8189], ["N", 0.1162, 0.3273, 0.8489], ["O", 0.6551, 0.8158, 0.6193], ["O", 0.3973, 0.5694, 0.7395], ["O", 0.3183, 0.0649, 0.7617], ["O", 0.8949, 0.4066, 0.9164], ["Ho", 0.0359, 0.7321, 0.7618], ["Ho", 0.3282, 0.5728, 0.8875], ["Ho", 0.3228, 0.3466, 0.9363], ["O", 0.801, 0.8345, 0.672], ["O", 0.474, 0.1243, 0.9045], ["O", 0.1526, 0.8215, 0.9619], ["O", 0.5444, 0.6926, 0.8518], ["N", 0.1512, 0.3904, 0.9115], ["N", 0.1922, 0.3416, 0.6208], ["Ho", 0.6328, 0.1189, 0.7044], ["O", 0.6562, 0.3516, 0.6178], ["Ho", 0.6044, 0.6179, 0.7592], ["O", 0.1295, 0.8261, 0.9043], ["Ho", 0.8122, 0.3498, 0.6444], ["Ho", 0.8881, 0.385, 0.7597], ["Ho", 0.3545, 0.4378, 0.701], ["O", 0.1614, 0.325, 0.9658], ["N", 0.2164, 0.9956, 0.8521], ["O", 0.8325, 0.7623, 0.7616], ["O", 0.5587, 0.9557, 0.7357]]}, "structure_after_r2scan": {"lattice_angstrom": [[9.567, 5.524, 0.0], [-9.567, 5.524, 0.0], [0.0, 0.0, 48.301]], "sites_fractional": [["Ga", 0.0036, 0.4982, 0.5819], ["Ga", 0.1735, 0.8354, 0.5822], ["Ga", 0.9962, 0.9966, 0.5827], ["Ga", 0.1668, 0.3277, 0.5839], ["Ga", 0.3346, 0.6662, 0.5822], ["Ga", 0.3294, 0.164, 0.5821], ["Ga", 0.4973, 0.4983, 0.574], ["Ga", 0.6679, 0.8305, 0.5828], ["Ga", 0.5027, 0.0023, 0.5735], ["Ga", 0.6675, 0.3367, 0.5814], ["Ga", 0.8382, 0.6652, 0.582], ["Ga", 0.8355, 0.1662, 0.583], ["N", 0.1692, 0.6661, 0.5681], ["N", 0.3353, 0.0017, 0.5669], ["N", 0.1642, 0.1616, 0.5677], ["N", 0.332, 0.5006, 0.5673], ["N", 0.5022, 0.8329, 0.5681], ["N", 0.4981, 0.3309, 0.5675], ["N", 0.6691, 0.6649, 0.5679], ["N", 0.8298, 0.9976, 0.5682], ["N", 0.6697, 0.1704, 0.5677], ["N", 0.8365, 0.4989, 0.5679], ["N", 0.0038, 0.8328, 0.5687], ["N", 0.001, 0.3312, 0.5684], ["Ga", 0.1663, 0.6664, 0.5279], ["Ga", 0.3313, 0.0, 0.5265], ["Ga", 0.1655, 0.166, 0.528], ["Ga", 0.3305, 0.4994, 0.5268], ["Ga", 0.5003, 0.8312, 0.5269], ["Ga", 0.4994, 0.3311, 0.5267], ["Ga", 0.6691, 0.6682, 0.5269], ["Ga", 0.8337, 0.0005, 0.528], ["Ga", 0.6698, 0.1692, 0.5268], ["Ga", 0.8348, 0.5005, 0.5277], ["Ga", 0.0009, 0.8341, 0.5282], ["Ga", 0.0004, 0.3331, 0.5282], ["N", 0.0, 0.5, 0.5139], ["N", 0.1667, 0.8333, 0.5139], ["N", 0.0, 0.0, 0.5139], ["N", 0.1667, 0.3333, 0.5139], ["N", 0.3333, 0.6667, 0.5139], ["N", 0.3333, 0.1667, 0.5139], ["N", 0.5, 0.5, 0.5139], ["N", 0.6667, 0.8333, 0.5139], ["N", 0.5, 0.0, 0.5139], ["N", 0.6667, 0.3333, 0.5139], ["N", 0.8333, 0.6667, 0.5139], ["N", 0.8333, 0.1667, 0.5139], ["Ga", 0.0, 0.5, 0.4734], ["Ga", 0.1667, 0.8333, 0.4734], ["Ga", 0.0, 0.0, 0.4734], ["Ga", 0.1667, 0.3333, 0.4734], ["Ga", 0.3333, 0.6667, 0.4734], ["Ga", 0.3333, 0.1667, 0.4734], ["Ga", 0.5, 0.5, 0.4734], ["Ga", 0.6667, 0.8333, 0.4734], ["Ga", 0.5, 0.0, 0.4734], ["Ga", 0.6667, 0.3333, 0.4734], ["Ga", 0.8333, 0.6667, 0.4734], ["Ga", 0.8333, 0.1667, 0.4734], ["N", 0.1667, 0.6667, 0.4601], ["N", 0.3333, 1.0, 0.4601], ["N", 0.1667, 0.1667, 0.4601], ["N", 0.3333, 0.5, 0.4601], ["N", 0.5, 0.8333, 0.4601], ["N", 0.5, 0.3333, 0.4601], ["N", 0.6667, 0.6667, 0.4601], ["N", 0.8333, 1.0, 0.4601], ["N", 0.6667, 0.1667, 0.4601], ["N", 0.8333, 0.5, 0.4601], ["N", 0.0, 0.8333, 0.4601], ["N", 1.0, 0.3333, 0.4601], ["Ga", 0.1667, 0.6667, 0.4196], ["Ga", 0.3333, 1.0, 0.4196], ["Ga", 0.1667, 0.1667, 0.4196], ["Ga", 0.3333, 0.5, 0.4196], ["Ga", 0.5, 0.8333, 0.4196], ["Ga", 0.5, 0.3333, 0.4196], ["Ga", 0.6667, 0.6667, 0.4196], ["Ga", 0.8333, 1.0, 0.4196], ["Ga", 0.6667, 0.1667, 0.4196], ["Ga", 0.8333, 0.5, 0.4196], ["Ga", 0.0, 0.8333, 0.4196], ["Ga", 1.0, 0.3333, 0.4196], ["N", 0.0, 0.5, 0.4063], ["N", 0.1667, 0.8333, 0.4063], ["N", 0.0, 0.0, 0.4063], ["N", 0.1667, 0.3333, 0.4063], ["N", 0.3333, 0.6667, 0.4063], ["N", 0.3333, 0.1667, 0.4063], ["N", 0.5, 0.5, 0.4063], ["N", 0.6667, 0.8333, 0.4063], ["N", 0.5, 0.0, 0.4063], ["N", 0.6667, 0.3333, 0.4063], ["N", 0.8333, 0.6667, 0.4063], ["N", 0.8333, 0.1667, 0.4063], ["Ga", 0.0, 0.5, 0.3658], ["Ga", 0.1667, 0.8333, 0.3658], ["Ga", 0.0, 0.0, 0.3658], ["Ga", 0.1667, 0.3333, 0.3658], ["Ga", 0.3333, 0.6667, 0.3658], ["Ga", 0.3333, 0.1667, 0.3658], ["Ga", 0.5, 0.5, 0.3658], ["Ga", 0.6667, 0.8333, 0.3658], ["Ga", 0.5, 0.0, 0.3658], ["Ga", 0.6667, 0.3333, 0.3658], ["Ga", 0.8333, 0.6667, 0.3658], ["Ga", 0.8333, 0.1667, 0.3658], ["N", 0.1667, 0.6667, 0.3526], ["N", 0.3333, 1.0, 0.3526], ["N", 0.1667, 0.1667, 0.3526], ["N", 0.3333, 0.5, 0.3526], ["N", 0.5, 0.8333, 0.3526], ["N", 0.5, 0.3333, 0.3526], ["N", 0.6667, 0.6667, 0.3526], ["N", 0.8333, 1.0, 0.3526], ["N", 0.6667, 0.1667, 0.3526], ["N", 0.8333, 0.5, 0.3526], ["N", 0.0, 0.8333, 0.3526], ["N", 1.0, 0.3333, 0.3526], ["H", 0.3333, 1.0, 0.3314], ["H", 0.1667, 0.1667, 0.3314], ["H", 0.3333, 0.5, 0.3314], ["H", 0.5, 0.8333, 0.3314], ["H", 0.6667, 0.6667, 0.3314], ["H", 0.6667, 0.1667, 0.3314], ["H", 0.8333, 0.5, 0.3314], ["H", 0.0, 0.8333, 0.3314], ["H", 1.0, 0.3333, 0.3314], ["Ga", 0.0027, 0.503, 0.0007], ["Ga", 0.1659, 0.8329, 0.9987], ["Ga", 0.9996, 0.9997, 0.0063], ["Ga", 0.1658, 0.3316, 0.0027], ["Ga", 0.3326, 0.6673, 0.0063], ["Ga", 0.3331, 0.1646, 0.996], ["Ga", 0.4993, 0.4985, 0.9996], ["Ga", 0.6642, 0.828, 0.9986], ["Ga", 0.5022, 0.0042, 0.9971], ["Ga", 0.666, 0.3366, 0.9972], ["Ga", 0.8335, 0.6655, 0.9989], ["Ga", 0.8313, 0.17, 0.997], ["N", 0.1677, 0.6697, 0.0145], ["N", 0.3342, 0.0004, 0.0117], ["N", 0.169, 0.1645, 0.0138], ["N", 0.3333, 0.5008, 0.0143], ["N", 0.501, 0.8362, 0.0125], ["N", 0.4961, 0.3301, 0.0124], ["N", 0.667, 0.6651, 0.0133], ["N", 0.8311, 0.001, 0.0118], ["N", 0.6667, 0.168, 0.012], ["N", 0.8348, 0.5007, 0.013], ["N", 0.9997, 0.8328, 0.0135], ["N", 0.9975, 0.3322, 0.0135], ["Ga", 0.1654, 0.6671, 0.0546], ["Ga", 0.3342, 0.0009, 0.0523], ["Ga", 0.1694, 0.1671, 0.0543], ["Ga", 0.3343, 0.4995, 0.0546], ["Ga", 0.5017, 0.8361, 0.0537], ["Ga", 0.4996, 0.332, 0.0526], ["Ga", 0.6669, 0.6661, 0.0532], ["Ga", 0.8314, 0.0008, 0.0535], ["Ga", 0.6666, 0.1675, 0.0524], ["Ga", 0.8324, 0.4993, 0.0531], ["Ga", 0.9997, 0.8313, 0.0541], ["Ga", 0.9983, 0.3328, 0.0535], ["N", 0.0, 0.5, 0.067], ["N", 0.1667, 0.8333, 0.067], ["N", 0.0, 0.0, 0.067], ["N", 0.1667, 0.3333, 0.067], ["N", 0.3333, 0.6667, 0.067], ["N", 0.3333, 0.1667, 0.067], ["N", 0.5, 0.5, 0.067], ["N", 0.6667, 0.8333, 0.067], ["N", 0.5, 0.0, 0.067], ["N", 0.6667, 0.3333, 0.067], ["N", 0.8333, 0.6667, 0.067], ["N", 0.8333, 0.1667, 0.067], ["Ga", 0.0, 0.5, 0.1075], ["Ga", 0.1667, 0.8333, 0.1075], ["Ga", 0.0, 0.0, 0.1075], ["Ga", 0.1667, 0.3333, 0.1075], ["Ga", 0.3333, 0.6667, 0.1075], ["Ga", 0.3333, 0.1667, 0.1075], ["Ga", 0.5, 0.5, 0.1075], ["Ga", 0.6667, 0.8333, 0.1075], ["Ga", 0.5, 0.0, 0.1075], ["Ga", 0.6667, 0.3333, 0.1075], ["Ga", 0.8333, 0.6667, 0.1075], ["Ga", 0.8333, 0.1667, 0.1075], ["N", 0.1667, 0.6667, 0.1208], ["N", 0.3333, 1.0, 0.1208], ["N", 0.1667, 0.1667, 0.1208], ["N", 0.3333, 0.5, 0.1208], ["N", 0.5, 0.8333, 0.1208], ["N", 0.5, 0.3333, 0.1208], ["N", 0.6667, 0.6667, 0.1208], ["N", 0.8333, 1.0, 0.1208], ["N", 0.6667, 0.1667, 0.1208], ["N", 0.8333, 0.5, 0.1208], ["N", 0.0, 0.8333, 0.1208], ["N", 1.0, 0.3333, 0.1208], ["Ga", 0.1667, 0.6667, 0.1613], ["Ga", 0.3333, 1.0, 0.1613], ["Ga", 0.1667, 0.1667, 0.1613], ["Ga", 0.3333, 0.5, 0.1613], ["Ga", 0.5, 0.8333, 0.1613], ["Ga", 0.5, 0.3333, 0.1613], ["Ga", 0.6667, 0.6667, 0.1613], ["Ga", 0.8333, 1.0, 0.1613], ["Ga", 0.6667, 0.1667, 0.1613], ["Ga", 0.8333, 0.5, 0.1613], ["Ga", 0.0, 0.8333, 0.1613], ["Ga", 1.0, 0.3333, 0.1613], ["N", 0.0, 0.5, 0.1746], ["N", 0.1667, 0.8333, 0.1746], ["N", 0.0, 0.0, 0.1746], ["N", 0.1667, 0.3333, 0.1746], ["N", 0.3333, 0.6667, 0.1746], ["N", 0.3333, 0.1667, 0.1746], ["N", 0.5, 0.5, 0.1746], ["N", 0.6667, 0.8333, 0.1746], ["N", 0.5, 0.0, 0.1746], ["N", 0.6667, 0.3333, 0.1746], ["N", 0.8333, 0.6667, 0.1746], ["N", 0.8333, 0.1667, 0.1746], ["Ga", 0.0, 0.5, 0.2151], ["Ga", 0.1667, 0.8333, 0.2151], ["Ga", 0.0, 0.0, 0.2151], ["Ga", 0.1667, 0.3333, 0.2151], ["Ga", 0.3333, 0.6667, 0.2151], ["Ga", 0.3333, 0.1667, 0.2151], ["Ga", 0.5, 0.5, 0.2151], ["Ga", 0.6667, 0.8333, 0.2151], ["Ga", 0.5, 0.0, 0.2151], ["Ga", 0.6667, 0.3333, 0.2151], ["Ga", 0.8333, 0.6667, 0.2151], ["Ga", 0.8333, 0.1667, 0.2151], ["N", 0.1667, 0.6667, 0.2283], ["N", 0.3333, 1.0, 0.2283], ["N", 0.1667, 0.1667, 0.2283], ["N", 0.3333, 0.5, 0.2283], ["N", 0.5, 0.8333, 0.2283], ["N", 0.5, 0.3333, 0.2283], ["N", 0.6667, 0.6667, 0.2283], ["N", 0.8333, 1.0, 0.2283], ["N", 0.6667, 0.1667, 0.2283], ["N", 0.8333, 0.5, 0.2283], ["N", 0.0, 0.8333, 0.2283], ["N", 1.0, 0.3333, 0.2283], ["H", 0.3333, 1.0, 0.2495], ["H", 0.1667, 0.1667, 0.2495], ["H", 0.3333, 0.5, 0.2495], ["H", 0.5, 0.8333, 0.2495], ["H", 0.6667, 0.6667, 0.2495], ["H", 0.6667, 0.1667, 0.2495], ["H", 0.8333, 0.5, 0.2495], ["H", 0.0, 0.8333, 0.2495], ["H", 1.0, 0.3333, 0.2495], ["N", 0.5826, 0.4086, 0.783], ["O", 0.6837, 0.802, 0.9049], ["Ho", 0.0754, 0.0347, 0.7652], ["O", 0.843, 0.6739, 0.9615], ["O", 0.5922, 0.9751, 0.6661], ["Ho", 0.4814, 0.1355, 0.8587], ["O", 0.3124, 0.1495, 0.9577], ["Ho", 0.2723, 0.953, 0.8067], ["O", 0.6363, 0.262, 0.6738], ["N", 0.8536, 0.2546, 0.7168], ["O", 0.8314, 0.653, 0.9027], ["O", 0.0547, 0.8668, 0.7943], ["O", 0.3464, 0.508, 0.8055], ["O", 0.3514, 0.6738, 0.62], ["Ho", 0.1456, 0.146, 0.6435], ["O", 0.8361, 0.6574, 0.8404], ["O", 0.2111, 0.8428, 0.6193], ["O", 0.8118, 0.1637, 0.6204], ["N", 0.2, 0.2272, 0.7302], ["O", 0.3058, 0.1888, 0.678], ["Ho", 0.7317, 0.4328, 0.7074], ["O", 0.5075, 0.0081, 0.9587], ["Ho", 0.6668, 0.6505, 0.9364], ["O", 0.0559, 0.3503, 0.7791], ["N", 0.2318, 0.1945, 0.7963], ["Zr", 0.5241, 0.2053, 0.7717], ["Ho", 0.8279, 0.8036, 0.8066], ["N", 0.207, 0.7, 0.6701], ["Ho", 0.0765, 0.1126, 0.8306], ["Ho", 0.4472, 0.7274, 0.8201], ["N", 0.3892, 0.7634, 0.9093], ["Ho", 0.691, 0.9098, 0.8683], ["O", 0.6995, 0.1859, 0.7753], ["O", 0.1909, 0.6773, 0.7356], ["O", 0.8388, 0.6572, 0.6197], ["Ho", 0.4828, 0.2839, 0.6499], ["O", 0.911, 0.4011, 0.8467], ["Ho", 0.3795, 0.8454, 0.6455], ["O", 0.3131, 0.7815, 0.7922], ["O", 0.9143, 0.0212, 0.7949], ["Zr", 0.0832, 0.5618, 0.7016], ["Ho", 0.6499, 0.5678, 0.8731], ["Ho", 0.9929, 0.8158, 0.8705], ["O", 0.0782, 0.8943, 0.7271], ["O", 0.8386, 0.1882, 0.9587], ["Ho", 0.6862, 0.2263, 0.9296], ["Ho", 0.1931, 0.4983, 0.6445], ["O", 0.7502, 0.0941, 0.8963], ["Ho", 0.3033, 0.8229, 0.8742], ["Ho", 0.2852, 0.0856, 0.7186], ["O", 0.9738, 0.119, 0.6725], ["N", 0.5774, 0.3676, 0.8513], ["Ho", 0.6815, 0.6567, 0.6465], ["Ho", 0.3137, 0.9692, 0.9346], ["Ho", 0.2479, 0.369, 0.7696], ["Ho", 0.9838, 0.6464, 0.9332], ["O", 0.6486, 0.8098, 0.9616], ["Ho", 0.3946, 0.7464, 0.7534], ["Ho", 0.1059, 0.4596, 0.8225], ["Ho", 0.589, 0.9019, 0.9286], ["Ho", 0.7866, 0.9869, 0.6477], ["Ho", 0.7796, 0.4536, 0.824], ["O", 0.535, 0.2171, 0.7263], ["Ho", 0.0245, 0.6869, 0.644], ["N", 0.1585, 0.4215, 0.6906], ["O", 0.4711, 0.1461, 0.8119], ["Zr", 0.0309, 0.3606, 0.9427], ["O", 0.9728, 0.9914, 0.62], ["O", 0.9489, 0.5312, 0.7919], ["O", 0.3291, 0.1526, 0.6194], ["N", 0.6165, 0.7839, 0.7857], ["Zr", 0.0089, 0.2097, 0.709], ["O", 0.9152, 0.5343, 0.7331], ["Ho", 0.7384, 0.0009, 0.7672], ["N", 0.9056, 0.5233, 0.6751], ["O", 0.0476, 0.5262, 0.9638], ["O", 0.0112, 0.5029, 0.6208], ["O", 0.4827, 0.4982, 0.9625], ["O", 0.8923, 0.0119, 0.7346], ["O", 0.2557, 0.6341, 0.8518], ["O", 0.5071, 0.9299, 0.8498], ["O", 0.4959, 0.4761, 0.6631], ["O", 0.6701, 0.586, 0.7163], ["O", 0.6656, 0.3464, 0.9603], ["O", 0.4867, 0.4954, 0.9065], ["Ho", 0.8594, 0.8131, 0.7167], ["O", 0.8882, 0.925, 0.8516], ["Ho", 0.9523, 0.2936, 0.8795], ["Ho", 0.4262, 0.3564, 0.818], ["N", 0.1006, 0.2976, 0.8486], ["O", 0.6577, 0.804, 0.6202], ["O", 0.4016, 0.5485, 0.7408], ["O", 0.321, 0.044, 0.7617], ["O", 0.8974, 0.3952, 0.9165], ["Ho", 0.0362, 0.7089, 0.7622], ["Ho", 0.3421, 0.5647, 0.8879], ["Ho", 0.327, 0.341, 0.9363], ["O", 0.7998, 0.8192, 0.6731], ["O", 0.4821, 0.1031, 0.9046], ["O", 0.1529, 0.8178, 0.9617], ["O", 0.5515, 0.6779, 0.854], ["N", 0.1592, 0.3823, 0.9113], ["N", 0.1881, 0.3311, 0.6213], ["Ho", 0.6314, 0.0986, 0.7055], ["O", 0.6578, 0.3434, 0.6189], ["Ho", 0.6089, 0.5957, 0.7596], ["O", 0.1336, 0.8117, 0.9045], ["Ho", 0.8099, 0.3341, 0.6453], ["Ho", 0.8914, 0.3636, 0.7611], ["Ho", 0.3539, 0.4186, 0.7025], ["O", 0.1648, 0.3189, 0.9656], ["N", 0.2278, 0.9722, 0.8524], ["O", 0.8376, 0.7378, 0.7617], ["O", 0.5631, 0.9343, 0.7365]]}, "definitions": "The barrier for holes is the channel's valence edge less the insulator's, and that for electrons is the insulator's conduction edge less the channel's. By our own rule, the glass's valence edge passes over one filled level for every 20 anions, which in oxides usually puts it 0.2 to 0.7 eV under the highest, and with nitrogen can put it further. Its conduction edge passes over up to as many empty levels that are spread over fewer than ten atoms.", "run_times": ["r²SCAN and HSE06 on the channel's crystal in our DFT code (4 atoms): 11 s on 16 vCPUs (Intel Xeon).", "melt, quench and vibrations of the glass with PET-MAD, 6 runs (99 atoms): 1,332 to 1,578 s each on 4 vCPUs (AMD EPYC).", "r²SCAN relaxation of the glass in our DFT code, 6 runs (99 atoms): 191 to 826 s each on 16 vCPUs (Intel Xeon).", "levels of the glass in our DFT code, once with HSE06 and twice with dielectric-dependent PBE0, 6 runs (99 atoms): 366 to 598 s each on 16 vCPUs (Intel Xeon).", "melt and quench of the insulator on the channel with PET-MAD, 10 runs (282 atoms): 505 to 1,393 s each on 16 vCPUs (AMD EPYC, Intel Xeon).", "r²SCAN relaxation of the stack in our DFT code, 10 runs (372 atoms): 559 to 1,793 s each on 16 vCPUs (Intel Xeon)."]}